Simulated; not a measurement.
{"formula": "TlEuS2", "space_group": "R-3m", "property": "dilute substitutional solute", "of": {"solute": "Al"}, "method": {"name": "r²SCAN+rVV10 supercell, relaxed in a fixed cell and corrected for its strain", "program": "dft", "known_error": "In pure non-magnetic metals, plain r²SCAN missed 22 measured heats of solution by 0.13 eV on average and up to 0.5, 32 changes of volume by 0.6 Å³ and up to 3.8, with transition metals' the worst, and 18 bindings with a vacancy by 0.07 eV and up to 0.2, and all three heats at saturation were 0.3 to 0.7 eV too high; no compound was checked; no magnet was checked in this functional."}, "notes": ["One atom of Al took the place of one of Eu or Tl or S in an antiferromagnetic supercell of 56 atoms that repeats every 11.0 Å, and the atoms were relaxed in the fixed cell. Each of three unlike sites was calculated.", "The values leave out spin–orbit coupling.", "The remaining notes are on the crystal's structure and ground state.", "r²SCAN can make the volume of a compound of divalent Eu 5% too small. It also binds trivalent Eu too weakly, by about 0.6 eV for each Eu atom beyond its usual error, in our test against measurement."], "caution": "Some of these results are doubtful; see the notes after them.", "values": {"replaces": "Eu", "heat_of_solution_from_its_element_eV": -2.65, "chemical_potential_of_the_replaced_atom_for_that_heat_from_its_element_eV": -5.21, "heat_of_solution_at_saturation_eV": 0.85, "change_of_volume_Å3_per_solute_atom": -20.4}, "structure": {"cell": {"a": 4.145, "c": 21.399}, "sites": [["Tl", "3a", 0, 0, 0], ["Eu", "3b", 0, 0, 0.5], ["S", "6c", 0, 0, 0.2362]], "relaxed_in": "r²SCAN+rVV10", "starting_structure": "a calculated one from the Materials Project"}, "ground_state": {"method": "r²SCAN+rVV10", "program": "dft", "energy_above_hull_meV_per_atom": 34, "magnetic_order": "antiferromagnetic"}, "notes_on_the_results": {"notes": ["Its heat of solution on Eu is −2.65 eV, counted from fcc Al (space group Fm-3m), so dissolving it gives off heat. By these energies the host lies above a mixture of other phases, and so can't grow in equilibrium. The conditions that those would set stand in for its growth, and of them the one that favours the solute most is taken, with a chemical potential, counted from the element at 0 K, of −5.21 eV for Eu, in equilibrium with solid TlS from the Materials Project, solid TlEu₂S₃ (structure by analogy) and solid Eu₃S₄ from the Materials Project. The heat would be −2.23 eV on Tl and 1.89 eV on S, in the growth that favours each. At saturation the heat on Eu is 0.85 eV, with chemical potentials, counted from the elements at 0 K, of −3.48 eV for Al and −5.19 eV for Eu, in equilibrium with solid TlS from the Materials Project, solid TlEu₂S₃ (structure by analogy) and solid TlAlS₂ from the Materials Project. That heat depends on how stable solid TlEu₂S₃ really is, for which only a predicted structure was used. The higher the heat at saturation, the less dissolves. The host lies 34 meV per atom above its competing phases of other formulas, and is taken as level with them for the chemical potentials, which is a convention: setting them by the host and some of those phases could move a heat by many times that much.", "With the Al on Eu, relaxing moves the nearest atoms: 6 S by 0.33 Å inwards. The Al stays on the site, and as nearest neighbours has 6 S at 2.49 Å. By the cell's stress and the host's bulk modulus, each atom of Al would shrink the crystal by 20.4 Å³, or 77% of a mean atom's volume. For the fixed cell's strain, 0.03 eV has been taken off its energy there. For a large misfit, larger cells changed the heats by up to 0.2 eV in our three tests, and may change them by more. The Al itself has next to no moment. The cell has a net moment of 6.23 μB.", "On Tl the Al would change the volume by +3.7 Å³, ends 0.94 Å off the site, and has 4 S at 2.31 Å. On S it would change the volume by +10.7 Å³, ends 0.91 Å off the site, and has 3 Tl at 2.86 Å.", "No site between the atoms was calculated. Each cell was relaxed again after the Al had been pushed 0.3 Å off its place, so that no symmetry could hold it. That lowered the cell's energy by 0.78 eV for the lone Al on Tl, and the results above are for that form. A lower form may still have been missed. Zero-point motion and the entropy of vibrations are left out.", "The remaining notes are on the crystal's structure and ground state.", "Its Eu has a moment of about 6 μB, which marks it as trivalent, or nearly so. The real trivalent ion has no moment in its ground state, since its orbital moment, which is left out here, cancels its spin. r²SCAN+rVV10 also puts its one empty majority-spin 4f level at or just above the Fermi level, which closes any real gap or makes it far too narrow.", "r²SCAN puts europium's filled 4f states too high, which often closes a gap. In that functional the crystal's electrons nearly fill whole bands, so the real one may well be a semiconductor.", "r²SCAN+rVV10 can choose the wrong magnetic order in a metal."]}, "run_times": {"this_property": ["Choice of a supercell: 2 s on 16 vCPUs (Intel Xeon).", "r²SCAN+rVV10 single point, 4 runs (spin-polarised): from 83 s (8 atoms, 840 k-points) to 15 min (56 atoms, 120 k-points) on 16 vCPUs, summing to 21 min.", "r²SCAN+rVV10 single point, 3 runs (56 atoms, 120 k-points, spin-polarised): 8.9 to 16 min each on 32 vCPUs (Intel Xeon), summing to 34 min.", "r²SCAN+rVV10 relaxation in a fixed cell, 10 runs (56 atoms, 12 k-points, spin-polarised): from 87 s (4 steps) to 18 min (16 steps) on 16 vCPUs, summing to 50 min.", "Together these used 37 vCPU-hours.", "Its runs, timed or not, include those on the perfect crystal, but not any shared ones behind its elements' energies and its competing phases."]}}